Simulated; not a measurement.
{"formula": "KBiP2S6", "space_group": "P2_1", "property": "lattice thermal conductivity", "of": {"temperature_K": 300}, "method": {"name": "the phonons' Boltzmann equation with three-phonon, four-phonon and isotope scattering, and wave-like tunnelling between branches, on forces from r²SCAN", "program": "The DFT code, phono3py 4.13 and FourPhonon 1.3, with our own scripts for the force constants", "known_error": "In our test of r²SCAN near 300 K on 7 crystals with such strongly damped phonons, it was typically a factor of 1.4 from the measured value, and mostly too low."}, "notes": ["The conductivity is a mean over directions, for the perfect lattice as it is at 0 K, whether or not that survives to this temperature.", "The force constants were fitted to the forces in 142 randomly displaced supercells, with Born charges found by perturbation theory with r²SCAN.", "The strongest bonds set the cubic forces' share, which says little of a loosely held atom.", "The carriers' medians are weighted by the heat that each mode carries, and that of the free path needn't be the product of the other two. These medians follow whichever modes still carry the heat, so more scattering can raise them.", "Branches are counted from the lowest at each wavevector.", "The phonons' mesh has 315 wavevectors, and a listed mode's share of the heat is that of all its equivalent wavevectors together. The modes nearest Γ also stand for the longer waves that the mesh misses, so their shares, and those of the lowest frequencies, depend on the mesh.", "Tunnelling between branches is in the conductivity, and is left out of the shares of the heat and of the medians.", "Wavevectors q are in the reciprocal axes of the conventional cell.", "The vibrations are calculated without spin–orbit coupling, which can shift them with such heavy atoms.", "The remaining notes are on the crystal's structure and ground state.", "Without spin–orbit coupling, the gap in r²SCAN of a compound of Pb, Bi or Po can be far wider than the real one, as it is in PbTe and Bi₂Te₃.", "With spin–orbit coupling a gap in r²SCAN is usually too narrow, so it needn't be nearer the real one than the gap without."], "caution": "Some of these results are doubtful; see the notes after them.", "values": {"conductivity_W_per_m_K": 0.51, "conductivity_by_axis_W_per_m_K": {"a": 0.59, "b": 0.52, "c": 0.4}, "principal_conductivities_W_per_m_K": [0.39, 0.52, 0.61], "isotopically_pure_conductivity_W_per_m_K": 0.51, "conductivity_in_100_nm_grains_W_per_m_K": 0.43, "conductivity_by_axis_within_one_100_nm_grain_W_per_m_K": {"a": 0.5, "b": 0.46, "c": 0.34}, "frequency_below_which_heat_is_carried_in_100_nm_grains_cm-1": {"50%": 25, "90%": 74}, "percent_of_heat_by_the_lowest_three_branches_in_100_nm_grains": 82, "lattice_thermal_diffusivity_mm2_per_s": 0.35, "isochoric_heat_capacity_MJ_per_m3_K": 1.43, "heat_carriers": {"median_free_path_nm": 17, "median_speed_km_per_s": 1.6, "median_lifetime_ps": 9.7, "percent_of_heat_capacity_that_carries_half_the_heat": 0.43}, "frequency_below_which_heat_is_carried_cm-1": {"50%": 23, "90%": 58}, "percent_of_heat_by_frequency_cm-1": {"0 to 20": 44, "20 to 40": 41, "40 to 60": 5, "60 to 80": 2, "80 to 100": 2, "100 to 120": 1, "over 120": 4}, "percent_of_heat_by_branch": {"1": 29, "2": 32, "3": 25, "4": 2, "5": 2, "6": 1, "7 to 60": 11}, "modes_that_carry_the_most_heat": [{"branch": 3, "at": "q = (1/9, 0, 0)", "equivalent_wavevectors": 2, "frequency_cm-1": 17, "speed_km_per_s": 3.0, "lifetime_ps": 21, "percent_of_heat": 4.2}, {"branch": 3, "at": "q = (1/9, 1/7, 0)", "equivalent_wavevectors": 4, "frequency_cm-1": 26, "speed_km_per_s": 2.8, "lifetime_ps": 12, "percent_of_heat": 4.0}, {"branch": 3, "at": "q = (0, 0, 1/5)", "equivalent_wavevectors": 2, "frequency_cm-1": 19, "speed_km_per_s": 2.7, "lifetime_ps": 17, "percent_of_heat": 3.6}, {"branch": 2, "at": "q = (1/9, 0, 0)", "equivalent_wavevectors": 2, "frequency_cm-1": 10, "speed_km_per_s": 1.9, "lifetime_ps": 41, "percent_of_heat": 3.1}, {"branch": 1, "at": "q = (1/9, 0, 0)", "equivalent_wavevectors": 2, "frequency_cm-1": 9, "speed_km_per_s": 1.8, "lifetime_ps": 40, "percent_of_heat": 2.8}, {"branch": 1, "at": "q = (0, 0, 1/5)", "equivalent_wavevectors": 2, "frequency_cm-1": 11, "speed_km_per_s": 1.8, "lifetime_ps": 27, "percent_of_heat": 2.7}, {"branch": 1, "at": "q = (0, 1/7, 0)", "equivalent_wavevectors": 2, "frequency_cm-1": 11, "speed_km_per_s": 1.7, "lifetime_ps": 34, "percent_of_heat": 2.5}, {"branch": 3, "at": "q = (0, 1/7, 0)", "equivalent_wavevectors": 2, "frequency_cm-1": 17, "speed_km_per_s": 2.5, "lifetime_ps": 14, "percent_of_heat": 2.5}], "heat_capacity_weighted_anharmonic_linewidth_percent_of_frequency": 4.4, "cubic_forces_at_classical_thermal_displacements_percent_of_harmonic": 16, "four_phonon_percent_of_heat_carrying_phonons_scattering": 12, "tunnelling_percent_of_conductivity": 28}, "structure": {"cell": {"a": 6.689, "b": 7.558, "c": 9.932, "beta": 92.1}, "sites": [["K", "2a", 0.1976, 0, 0.0026], ["Bi", "2a", 0.2929, 0.7396, 0.4847], ["P", "2a", 0.1873, 0.2886, 0.328], ["P", "2a", 0.2982, 0.511, 0.201], ["S", "2a", 0.0738, 0.7029, 0.7523], ["S", "2a", 0.0905, 0.702, 0.2289], ["S", "2a", 0.155, 0.4019, 0.5153], ["S", "2a", 0.3272, 0.4268, 0.0154], ["S", "2a", 0.4071, 0.0998, 0.3288], ["S", "2a", 0.4489, 0.0887, 0.6903]], "relaxed_in": "r²SCAN", "starting_structure": "a measured one from the Crystallography Open Database"}, "ground_state": {"method": "r²SCAN", "program": "dft", "energy_above_hull_meV_per_atom": 0, "magnetic_order": "none"}, "notes_on_the_results": {"notes": ["The direction of the lowest principal value lies 11° from c.", "The conductivity would be 11% higher without four-phonon scattering, and unchanged in the relaxation-time approximation.", "Our own correction for the longest sound waves, which phono3py's mesh samples poorly, gives 14% of the conductivity.", "The grains' walls are taken to scatter every phonon. The conductivity in grains includes 0.14 W/(m K) of tunnelling, which was calculated again with the walls' scattering added to the modes' widths. The values by axis within one grain include tunnelling.", "Tunnelling isn't calculated again for the mean values without four-phonon scattering and with one isotope of each element, but is held at 0.14 W/(m K).", "By the fitted force constants, the lowest optical mode at Γ is 37 cm⁻¹, with 84% of its kinetic energy on Bi; and the lowest mode of the waves that double the cell, at q = (0, 0, 1/2), is 20 cm⁻¹, moving the atoms mostly along a, with 57% of its kinetic energy on Bi, 32% on S and 10% on P. Under 40 cm⁻¹ the fit can be off by tens of cm⁻¹, and can hide a weak instability. A mode can be low because its atoms are heavy, so these shares needn't show which atom is held most loosely.", "At 300 K its phonons are strongly damped. Heat then also shifts their frequencies, which is left out, and can change the value by a third or more.", "A separate calculation of its harmonic spectrum, by frozen waves, found no imaginary mode at its own wavevectors."]}, "run_times": {"this_property": ["Drawing of randomly displaced supercells: 3 s on 4 vCPUs (AMD EPYC).", "r²SCAN single point, 146 runs: from 8 s (60 atoms, 6 k-points) to 44 s (100 atoms, 9 k-points) on 16 vCPUs, summing to 40 min.", "r²SCAN DFPT permittivity and Born charges with their ground state (20 atoms, 36 k-points, further k-points of its own for the field's response): 1.7 min on 4 vCPUs (Intel Xeon 6975P-C).", "phono3py and FourPhonon, phonon Boltzmann transport with three-phonon scattering and randomly sampled four-phonon processes, after a fit of force constants to given forces (20 atoms, 315 three-phonon q-points): 14 min on 16 vCPUs (AMD EPYC).", "Together these used 14 vCPU-hours."]}}